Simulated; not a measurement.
{"formula": "LiSrMoF6", "space_group": "P312", "property": "magnetic ground state among collinear orders", "method": {"name": "r²SCAN+U (U = 2.7 eV on Mo)", "program": "dft", "known_error": "On oxides and halides with a U in our tests, it told rightly whether a magnet has a net moment or is an antiferromagnet in 158 of 184, missed measured ordered moments by 0.3 μB on average, and gave an order to 10 of 11 that really have none. Its competing phases and elements may have used any of our builds. Put on one zero, their energies agreed within 0.13 meV per atom in nine of ten, but about one magnetic run in fifty ended in another state."}, "notes": ["The moments are spins alone, and a site's is that within a sphere whose radius is about 0.4 of its atom's shortest bond. That holds only a third to three quarters of a 4d or 5d ion's spin.", "The gap in r²SCAN+U may be too narrow, but a U on Mo or W can also open a gap in a crystal that is really a metal."], "caution": "Some of these results are doubtful; see the notes after them.", "values": {"magnetic_order": "ferromagnetic", "kind_of_order_is_decided_in_this_method": false, "net_moment_μB_per_formula_unit": 3.0, "magnetisation_T": 0.27, "site_moments_μB": {"Mo": 1.75, "F": 0.03}, "list_of_orders": [{"order": "spins opposed in none of the Mo–Mo pairs at 5.26 Å and 2/3 at 5.34 Å", "energy_meV_per_magnetic_atom": -0.1}, {"order": "spins opposed in half of the Mo–Mo pairs at 5.26 Å and 2/3 at 5.34 Å", "energy_meV_per_magnetic_atom": -0.1}, {"order": "spins opposed in all of the Mo–Mo pairs at 5.26 Å and 2/3 at 5.34 Å", "energy_meV_per_magnetic_atom": 0.0}, {"order": "parallel spins", "energy_meV_per_magnetic_atom": 0}]}, "structure": {"cell": {"a": 5.34, "c": 5.265}, "sites": [["Li", "1a", 0, 0, 0], ["Sr", "1d", "1/3", "2/3", 0.5], ["Mo", "1e", "2/3", "1/3", 0], ["F", "6l", 0.3308, 0.0222, 0.7865]], "relaxed_in": "r²SCAN+U (U = 2.7 eV on Mo)", "starting_structure": "a calculated one from the Alexandria database"}, "ground_state": {"method": "r²SCAN+U", "program": "dft", "energy_above_hull_meV_per_atom": 4}, "notes_on_the_results": {"notes": ["By their coarse meshes of k-points, the list's energies can be several meV off.", "The lowest orders that were compared lie within 1 meV per magnetic atom of each other, so in this method the crystal would order only below about 10 K, if at all, unless other pairs of spins couple more strongly.", "The magnetic order is undecided, since the lowest states are too close to rank with confidence. One of them has opposed spins and no net moment, and the values are for another.", "No state is clearly lower than this one, of those found from six collinear starts. The list's distances and energies, per Mo, are from rougher runs with fewer k-points, on the structure relaxed from parallel spins. With the full k-points, and relaxed only where that promised a gain, the best other state lies 0.1 meV per Mo lower. That is so slight that parallel spins are shown by convention. The gap depends on the order: in r²SCAN+U and on the same k-points, another state, with opposed spins and no net moment, has a gap that is 0.14 eV wider. The list leaves out further states, from +0.1 up."]}}